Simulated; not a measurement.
{"formula": "Y3AgC", "space_group": "Pm-3m", "property": "a calculation that gave no result", "of": {"calculation": "magnetocrystalline anisotropy", "settings": {"functional": "r2SCAN", "self-consistent": false}}, "method": {"name": "magnetocrystalline anisotropy, for the crystal as relaxed in r²SCAN", "program": "dft"}, "caution": "The crystal's structure or ground state is in some doubt; see the notes after the results.", "structure": {"cell": {"a": 4.897}, "sites": [["Y", "3c", 0, 0.5, 0.5], ["Ag", "1a", 0, 0, 0], ["C", "1b", 0.5, 0.5, 0.5]], "relaxed_in": "r²SCAN", "starting_structure": "a calculated one from the Alexandria database"}, "ground_state": {"method": "r²SCAN", "program": "dft", "energy_above_hull_meV_per_atom": 81, "magnetic_order": "ferromagnetic", "kind_of_order_is_decided_in_this_method": false}, "notes_on_the_results": {"notes": ["No orbital moments are given, since the spins' response to spin–orbit coupling could not be solved. By its cubic symmetry the crystal has no anisotropy of second order.", "The remaining notes are on the crystal's structure and ground state.", "The magnetic order is undecided, since the lowest states are too close to rank with confidence. DFT often gives a metal weak moments that the real one lacks, so this one's may not be real."]}, "run_times": {"this_calculation": ["r²SCAN single point with force-theorem magnetic anisotropy, stopped by an error (5 atoms, 500 k-points, spin-polarised): 22 s on 16 vCPUs (Intel Xeon)."]}}